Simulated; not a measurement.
{"formula": "AuSbO3", "space_group": "C2/m", "property": "point defect", "of": {"defect": "N on O's site", "site": ["O", "8j", 0.1294, 0.1893, 0.329]}, "method": {"name": "r²SCAN supercell at one k-point, searched from several starting structures in PBEsol, corrected for its size, and set against HSE06's band edges", "program": "VASP 6.6.1, with our DFT code for the band edges and the permittivity, and pydefect 0.10.1 for the correction", "known_error": "Twenty-four acceptors' levels were 0.26 eV from measured ones on average, and mostly too deep; formation energies were 0.5 eV off for Schottky and Frenkel pairs, nearly all in halides, and a like calculation of neutral oxygen vacancies was 0.8 eV off; those tests had no host whose gap r²SCAN closes."}, "caution": "Some of these results are doubtful; see the notes after them.", "structure": {"cell": {"a": 5.394, "b": 9.218, "c": 6.471, "beta": 105.76}, "sites": [["Au", "4g", 0, 0.1813, 0], ["Sb", "4h", 0, 0.34, 0.5], ["O", "4i", 0.4458, 0, 0.6832], ["O", "8j", 0.1294, 0.1893, 0.329]], "relaxed_in": "r²SCAN", "starting_structure": "a calculated one from the Open Quantum Materials Database"}, "values": {"host_band_gap_eV": 0.52, "stable_charges": [0, -1], "transition_levels": [{"charges": "0/-1", "above_valence_band_eV": 0.16, "below_conduction_band_eV": 0.36, "kind": "probably a shallow acceptor"}], "formation_energy_with_fermi_level_at_valence_band_top_eV": {"0": 4.08, "-1": 4.25}, "formation_energy_with_fermi_level_in_mid_gap_eV": 3.99, "growth_for_these_energies": {"chemical_potentials_from_elements_at_0_K_eV": {"N": -1.03, "O": -0.24}, "in_equilibrium_with": ["the phases into which the crystal would decompose, in its place", "elemental Au", "N₂ gas at 1000 K and 1 bar", "solid Au₂O₃ from the Materials Project"]}, "unpaired_electrons": {"0": 1, "-1": 0}}, "ground_state": {"method": "r²SCAN", "program": "our DFT code", "energy_above_hull_meV_per_atom": 40, "magnetic_order": "none"}, "notes_on_the_results": {"notes": ["The perfect crystal gains by a distortion that a defect or a carrier set off in another calculation, so it is probably unstable at 0 K, and these numbers are for the undistorted form.", "Charges from +1 to −1 were calculated, in a supercell of 60 atoms whose images lie 9.5 Å apart. There, at one mean-value k-point, away from Γ, VASP relaxed nine defect structures with PBEsol, and then, with r²SCAN, the best at each charge that the defect held. A relaxation stops, often at its first step in the second functional, once it is predicted to gain under 4 meV more in the first or 8 meV in the second, and that gain is counted. One that runs out of steps may have up to 50 meV left. The size correction (after Kumagai and Oba) uses a static permittivity of 5.7 to 7.8 by axis, from our DFT code's perturbation theory with r²SCAN. That functional gives this crystal next to no gap, so the permittivity is a rough one, from a coarse k-mesh that avoids the points of high symmetry, and with the response to a field in HSE06. Of two sites it is on the one that is lowest at a charge of −1, by 1.25 eV in PBEsol. Its other charges were started only there, and on another site its levels may differ.", "Aligned by the mean electrostatic potential, HSE06's valence-band top lies 0.40 eV below r²SCAN's, and its conduction-band bottom 0.11 eV above r²SCAN's, whose gap is 0.01 eV with the supercell's settings. Since its bands meet or nearly do, r²SCAN's edges needn't be the same states as HSE06's, so whatever rests on them is rough. Spin–orbit coupling is left out, and may narrow that gap by up to a few tenths of an eV. Unless it is said below, a deep level stays put while those edges move, so its depth changes by that edge's shift.", "At a charge of 0 the hole has a wide orbital made of the band's own states, so that hole's energy is counted from the valence-band top, and moves with it from r²SCAN to HSE06.", "At a charge of −1, it has 1 Au at 1.98 Å and 2 Sb at 2.00 Å, where O had 2 Sb at 2.02 Å and 1 Au at 2.05 Å. At a charge of 0, with one unpaired electron, it has 1 Au at 1.98 Å and 2 Sb at 2.01 Å, where O had 2 Sb at 2.02 Å and 1 Au at 2.05 Å.", "By these energies the crystal can't form from O₂ at 1000 K and 1 bar (−1.10 eV for O), so, of the growths that its competing phases allow, the one that needs the least of that gas is taken, whether or not it is the best. These energies put the crystal 40 meV per atom above its competing phases of other formulas, so it is taken as level with them, which narrows the chemical potentials' range or fixes them.", "The following capture's numbers are only for information, and aren't settled, since a carrier has a wide orbital, which so small a cell confines. At a charge of 0 the defect can capture an electron from the conduction-band bottom, which frees 0.36 eV. The atoms then move, by 2.4 amu^½ Å in mass-weighted distance, and give 0.20 eV to phonons, so the emission peaks at 0.16 eV. Of that relaxation, 0.15 eV is the correction for the cell's size, mostly for the ions' polarisation beyond it. The motion and its forces are only those within the cell. They relax too little within the cell for the phonons' energy to be told from noise, but by a classical estimate the band is 0.24 eV wide at half its height at 300 K. As it came, that energy is 39 meV, for a Huang–Rhys factor of 5.1, which is only for information. The two states' parabolas cross 0.03 eV up, which is the classical barrier to capture without light. Any error in HSE06's gap passes into these energies.", "Not every starting structure settled in the search for a distortion that traps a hole at a charge of −1, so a lower state at a charge of 0 may have been missed.", "The level (0/−1) is probably shallow, since nearly all of its depth is the correction for the cell's size. Only the nearest neighbours are listed, so longer bonds may be left out.", "The remaining notes are on the crystal's structure and ground state.", "The ground state's bands, in r²SCAN, touch or overlap only slightly, and that functional can close a real gap."]}, "run_times": {"this_property": ["Our DFT code, r²SCAN single point, 2 runs (10 atoms): 5 s (63 k-points) and 9 s (245 k-points) on 4 vCPUs.", "Our DFT code, r²SCAN single point with band energies, 5 runs (10 atoms): from 8 s (180 k-points, bands at 27 k-points) to 2.7 min (180 k-points, bands at 1,373 k-points) on 4 vCPUs, summing to 3.4 min.", "Our DFT code, HSE06 single point with band energies, 2 runs (10 atoms, 100 k-points): 52 s (bands at 4 k-points) and 2.2 min (bands at 5 k-points) on 16 vCPUs.", "Our DFT code, r²SCAN DFPT permittivity and Born charges with their ground state (10 atoms, 48 k-points): 2.4 min on 4 vCPUs (AMD EPYC 9R45).", "Our DFT code, HSE06 DFPT permittivity and Born charges with their ground state (10 atoms, 48 k-points): 12 min on 16 vCPUs (AMD EPYC).", "Our DFT code, r²SCAN DFPT Γ-point phonons with their ground state (10 atoms, 48 k-points): 20 s on 16 vCPUs (AMD EPYC).", "pydefect, finite-size charge corrections, 10 runs: 2 s each on 4 vCPUs (Intel Xeon), summing to 20 s.", "Its runs, timed or not, include those on the perfect crystal, and any on an element, but not those behind its hull of competing phases."]}}